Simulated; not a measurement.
{"formula": "KNiFe2Cl8", "space_group": "C2/m", "property": "a calculation that gave no result", "of": {"calculation": "a sum over the Fermi surface"}, "method": {"name": "a sum over the Fermi surface, for the crystal as relaxed in r²SCAN+U+rVV10 (U = 2.4 eV on Ni and 2.5 eV on Fe)", "program": "dft"}, "notes": ["The remaining notes are on the crystal's structure and ground state.", "r²SCAN+U+rVV10 can choose the wrong magnetic order, or give one to a crystal that really has none."], "caution": "The crystal's structure or ground state is in some doubt; see the notes after the results.", "structure": {"cell": {"a": 10.027, "b": 6.952, "c": 8.737, "beta": 98.14}, "sites": [["K", "2a", 0, 0, 0], ["Ni", "2c", 0, 0, 0.5], ["Fe", "4i", 0.3873, 0, 0.7131], ["Cl", "4i", 0.2361, 0, 0.4947], ["Cl", "4i", 0.3126, 0, 0.94], ["Cl", "8j", 0.0274, 0.2419, 0.7012]], "relaxed_in": "r²SCAN+U+rVV10 (U = 2.4 eV on Ni and 2.5 eV on Fe)", "starting_structure": "a calculated one from the Alexandria database"}, "ground_state": {"method": "r²SCAN+U+rVV10", "program": "dft", "energy_above_hull_meV_per_atom": 95, "magnetic_order": "ferrimagnetic", "kind_of_order_is_decided_in_this_method": false}, "notes_on_the_results": {"notes": ["The sums over the Fermi surface didn't settle. Its pockets are too small for the densest k-meshes that were used.", "The remaining notes are on the crystal's structure and ground state.", "The magnetic order is undecided, since the lowest states are too close to rank with confidence.", "The ground state's Fermi level lies about 0.2 eV above a gap of about 1.1 eV, with 1 electron between them for every 12 atoms, and about 0.2 eV below a gap of about 1.5 eV, with 1 hole between them for every 12 atoms.", "The crystal comes out as a metal with its U, which suits insulators: a U favours moments, and an order of charges or orbitals that would open a gap can be missed."]}, "run_times": {"this_calculation": ["r²SCAN+U+rVV10 single point with band energies, 30 runs (12 atoms, 384 k-points, spin-polarised): from 45 s (bands at 204 k-points) to 5.0 min (bands at 631 k-points) on 16 vCPUs (Intel Xeon), summing to 49 min.", "BoltzTraP2, band interpolation and Boltzmann transport, 4 runs (12 atoms, 2 bands): from 1 s (86 irreducible k-points) to 12 s (1,397 irreducible k-points) on 4 vCPUs (AMD EPYC), summing to 17 s.", "BoltzTraP2, band interpolation and Boltzmann transport, 2 runs (12 atoms, 2 bands): 34 s (3,961 irreducible k-points) and 6.3 min (11,374 irreducible k-points) on 32 vCPUs (AMD EPYC).", "Together these used 17 vCPU-hours."]}}